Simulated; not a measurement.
{"formula": "NaAgMnTe3", "space_group": "P2_1/m", "property": "orbital make-up of the electronic states", "method": {"name": "r²SCAN+rVV10, with Löwdin's projections of the states", "program": "our DFT code", "known_error": "In our tests on 61 crystals, our DFT code and VASP agreed within 0.05 eV on a centre and 1 point on a share nine times in ten, but another choice of orbitals often changes a share by 10 to 60% of itself, and typically moves a centre by 0.1 eV, or by 0.3 for an early metal's d and 0.7 for a metal's p."}, "notes": ["Our DFT code projects the states on free atoms' orbitals, made orthogonal by Löwdin's method, and our own script averages over energy, so counts and shares are approximate.", "A shell's centre is the mean energy of the middle 80% of its filled states, over all its element's atoms, and its marks are the means around their 10% and 90% points. Its count includes its share of the bonds, so a formally empty shell has one too.", "Energies are from the Fermi level, and states are counted down to −12 eV, or −17 for Te 5s and Te 5p. A shell may have gaps between its marks, so its centre is a mean and needn't be a level. Weight in a distant band can pull a mark far out, and the centre too.", "Densities of states are of both spins, and are converged to about 5%, except beside narrow peaks and in dips. Those at the Fermi level are averaged over about 0.1 eV, so beside a steep edge they take in its tail.", "The rest of the states lies in shells that aren't named, such as most elements' outer s, or in no orbital, as between the atoms. Most metals' empty p shells aren't projected on, so their neighbours' counts and shares take in part of that weight.", "These states are calculated without spin–orbit coupling, which would split Te 5p.", "The remaining notes are on the crystal's structure and ground state.", "r²SCAN+rVV10 can give a metal moments that are too large, or that the real one lacks, and can choose the wrong order."], "structure": {"cell": {"a": 8.381, "b": 4.045, "c": 9.515, "beta": 104.03}, "sites": [["Na", "2e", 0.1991, 0.25, 0.2685], ["Ag", "2e", 0.0644, 0.25, 0.599], ["Mn", "2e", 0.6761, 0.25, 0.1524], ["Te", "2e", 0.116, 0.25, 0.8969], ["Te", "2e", 0.554, 0.25, 0.8549], ["Te", "2e", 0.7186, 0.25, 0.4511]], "relaxed_in": "r²SCAN+rVV10", "starting_structure": "a calculated one from the Alexandria database"}, "values": {"filled_shells": {"Ag 4d": {"electrons_per_atom": 9.9, "centre_eV": -4.56, "lower_mark_eV": -5.4, "upper_mark_eV": -2.9}, "Mn 3d": {"electrons_per_atom": 5.5, "centre_eV": -3.42, "lower_mark_eV": -4.5, "upper_mark_eV": -1.7}, "Te 5s": {"electrons_per_atom": 1.9, "centre_eV": -11.18, "lower_mark_eV": -11.9, "upper_mark_eV": -8.0}, "Te 5p": {"electrons_per_atom": 4.6, "centre_eV": -2.64, "lower_mark_eV": -4.9, "upper_mark_eV": -0.7}}, "states_at_the_fermi_level_per_eV_per_atom": 0.32, "mean_states_per_eV_per_atom_in_ranges_from_the_fermi_level": {"−1.5 to 0 eV": 0.57, "−0.3 to 0 eV": 0.41, "0 to 0.3 eV": 0.27, "0 to 1.5 eV": 0.28}, "shares_at_the_fermi_level_percent": {"Te 5p": 79, "Mn 3d": 11, "Ag 4d": 4, "Te 5s": 1, "the rest": 5}, "states_at_the_fermi_level_per_eV_per_atom_of_its_element": {"Ag 4d": 0.08, "Mn 3d": 0.21, "Te 5s": 0.009, "Te 5p": 0.51}}, "ground_state": {"method": "r²SCAN+rVV10", "program": "our DFT code", "energy_above_hull_meV_per_atom": 61, "magnetic_order": "ferromagnetic"}, "notes_on_the_results": {"notes": ["Within 1.5 eV of the Fermi level the density of states, per eV and atom and averaged over about 0.1 eV, is highest (0.81) at −1.15 eV. Within 1.5 eV of the Fermi level it is lowest (0.064) at +1.05 eV."]}, "run_times": {"this_property": ["Our DFT code, r²SCAN+rVV10 single point with density of states (12 atoms, 180 k-points, 896-point k-mesh for the density of states, spin-polarised): 3.4 min on 16 vCPUs (Intel Xeon)."]}}